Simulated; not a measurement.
{"formula": "Mg3Sb2", "space_group": "P-3m1", "property": "relaxed structure and ground state", "method": {"name": "r²SCAN-L", "program": "VASP 6.6.1", "in_general": "The crystal is relaxed with density functional theory in VASP, a plane-wave PAW code, using r²SCAN-L, a meta-GGA functional that takes the density's Laplacian in place of the orbitals' kinetic energy, with spin. DFT starts from a learned potential's guess (PET-MAD or PET-OMat) where that lies near the starting structure, and from the starting structure too where the guess goes far. A few collinear magnetic orders are tried wherever a moment survives, and the relaxation keeps the starting symmetry unless such an order lowers it. All this is at 0 K, for perfectly ordered crystals, without zero-point energy, spin–orbit coupling, a Hubbard U or long-range dispersion forces. VASP gives the energies, forces and stresses, and our own optimiser moves the atoms and the cell, with the stress corrected for the finite cutoff. With moments it converges badly in VASP at these settings. In our tests on 16 small magnets a tenth of its runs failed, and only four crystals had a result after four or more hours on 16 CPUs. Four elements that it doesn't take here converged in it to energies that seem too low by over 0.1 eV per atom, and a compound could do the same.", "caveats": ["In our tests this functional took one or more elements, which it isn't run on, to energies that seem too low by over 0.1 eV per atom. A compound could do the same."]}, "values": {"volume_Å3_per_atom": 25.78, "density_g_per_cm3": 4.08, "formation_energy_eV_per_atom": -0.448, "band_gap_eV": 0.52, "least_direct_gap_eV": 1.64, "magnetic_order": "none"}, "structure": {"cell": {"a": 4.543, "c": 7.213}, "sites": [["Mg", "1a", 0, 0, 0], ["Mg", "2d", "1/3", "2/3", 0.3683], ["Sb", "2d", "1/3", "2/3", 0.7719]], "relaxed_in": "r²SCAN-L", "starting_structure": "a measured one from the Crystallography Open Database", "before_relaxation": {"space_group": "P-3m1", "cell": {"a": 4.573, "c": 7.229}, "sites": [["Mg", "1a", 0, 0, 0], ["Mg", "2d", "1/3", "2/3", 0.37], ["Sb", "2d", "1/3", "2/3", 0.765]]}}, "measured": ["Measured at an unlisted temperature: a = 4.573 Å and c = 7.229 Å (Zeitschrift für Physikalische Chemie, Abteilung B: Chemie der Elementarprozesse, Aufbau der Materie 21, 138, 1933; COD 1539534). Cells that old were often given in kX units, and so may be 0.2% too short. The relaxed volume is 1.5% smaller. In the measured cell, the relaxed fractional coordinates put every atom within 0.05 Å of its measured place."], "notes_on_the_results": {"notes": ["Relaxed Mg₃Sb₂: space group P-3m1, 5 atoms in the primitive cell, 25.78 Å³ per atom, 4.08 g/cm³", "Neighbours: Mg1 has 6 Sb at 3.10 Å [octahedron, angles 86 to 94°]. Mg2 has 4 Sb (3 at 2.81 and 1 at 2.91 Å) and 3 Mg at 3.24 Å. Sb has 7 Mg (3 at 2.81, 1 at 2.91 and 3 at 3.10 Å).", "Formation energy: −0.448 eV per atom, from hcp Mg (space group P6_3/mmc) and rhombohedral Sb (space group R-3m).", "Magnetism: no moments survive from a start with parallel spins.", "Band gap (r²SCAN-L): 0.52 eV, indirect, from Γ to a point near k = (0.42, 0, 0.34). The least direct gap is 1.64 eV, at M. Here k is in the reciprocal axes of the conventional cell."]}, "run_times": {"this_calculation": ["VASP, r²SCAN-L single point, 2 runs (5 atoms): 7.0 min (196 k-points) and 7.5 min (48 k-points, spin-polarised, light settings) on 4 vCPUs (AMD EPYC).", "The learned potential PET-OMat, finite-difference Hessian to precondition DFT's relaxation (5 atoms): 13 s on 4 vCPUs (Intel Xeon).", "VASP, r²SCAN-L relaxation (5 atoms, 100 k-points, 3 steps): 3.1 min on 16 vCPUs (Intel Xeon).", "VASP, r²SCAN-L single point with band energies (5 atoms, 196 k-points, bands at 184 k-points): 4.5 min on 16 vCPUs (AMD EPYC).", "Together these used 3.0 vCPU-hours."]}}